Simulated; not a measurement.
{"formula": "C12H12BIN8Pb", "space_group": "P-1", "property": "band gap", "method": {"name": "HSE06, without phonons or spin–orbit coupling, but for the values that name the coupling", "program": "dft", "known_error": "In our tests on ten halides of Tl or Pb, HSE06 without spin–orbit coupling missed the measured gap by 0.3 eV on average, either way."}, "notes": ["The change that spin–orbit coupling makes to the gap is from HSE06 made self-consistent with it.", "HSE06's band edges weren't searched for again with the coupling, so its gap with that may really be narrower.", "In our tests on five halides of Tl or Pb, HSE06's gap with the coupling was 0.4 to 1.0 eV narrower than the measured one.", "Coordinates of k are in the reciprocal axes of the conventional cell."], "caution": "The crystal's structure or ground state is in some doubt; see the notes after the results.", "structure": {"cell": {"a": 8.449, "b": 10.052, "c": 10.88, "alpha": 101.67, "beta": 105.27, "gamma": 103.9}, "sites": [["Pb", "2i", 0.0492, 0.1689, 0.1417], ["B", "2i", 0.2737, 0.3553, 0.7285], ["C", "2i", 0.0309, 0.7536, 0.4529], ["C", "2i", 0.0918, 0.7974, 0.5883], ["C", "2i", 0.1485, 0.1101, 0.7649], ["C", "2i", 0.1651, 0.5742, 0.7655], ["C", "2i", 0.157, 0.6046, 0.9649], ["C", "2i", 0.1868, 0.2848, 0.4718], ["C", "2i", 0.2063, 0.4854, 0.9345], ["C", "2i", 0.286, 0.5456, 0.2937], ["C", "2i", 0.3461, 0.1167, 0.9403], ["C", "2i", 0.4027, 0.2384, 0.9062], ["C", "2i", 0.434, 0.6471, 0.3058], ["C", "2i", 0.4558, 0.4336, 0.2396], ["N", "2i", 0.0465, 0.228, 0.3657], ["N", "2i", 0.1321, 0.6598, 0.8585], ["N", "2i", 0.1471, 0.2983, 0.5849], ["N", "2i", 0.1859, 0.0369, 0.8508], ["N", "2i", 0.212, 0.467, 0.8069], ["N", "2i", 0.2761, 0.2336, 0.7936], ["N", "2i", 0.3007, 0.412, 0.2519], ["N", "2i", 0.4575, 0.4252, 0.7293], ["H", "2i", 0.0303, 0.076, 0.6822], ["H", "2i", 0.0982, 0.7588, 0.3816], ["H", "2i", 0.1551, 0.5857, 0.6674], ["H", "2i", 0.1407, 0.6548, 0.0562], ["H", "2i", 0.2232, 0.8459, 0.6543], ["H", "2i", 0.1706, 0.5593, 0.3116], ["H", "2i", 0.2384, 0.4141, 0.9918], ["H", "2i", 0.3167, 0.3154, 0.4689], ["H", "2i", 0.4082, 0.081, 1.0218], ["H", "2i", 0.4697, 0.7623, 0.3338], ["H", "2i", 0.4923, 0.6505, 0.7915], ["H", "2i", 0.5221, 0.3249, 0.9487], ["I", "2i", 0.3179, 0.0094, 0.2563]], "relaxed_in": "r²SCAN+rVV10", "starting_structure": "a measured one from the Crystallography Open Database"}, "values": {"band_gap_eV": 4.52, "gap_type": "indirect", "valence_top_at": "zone-boundary point k = (0, 0.5, −0.5)", "conduction_bottom_at": "zone-boundary point k = (−0.5, 0.5, 0.5)", "least_direct_gap_eV": 4.57, "least_direct_gap_at": "zone-boundary point k = (0, 0.5, −0.5)", "band_gap_with_spin_orbit_eV": 3.97, "least_direct_gap_with_spin_orbit_eV": 4.0}, "ground_state": {"method": "r²SCAN+rVV10", "program": "dft", "energy_above_hull_meV_per_atom": 168, "band_gap_eV": 3.86, "band_gap_with_spin_orbit_eV": 3.39, "magnetic_order": "none"}, "notes_on_the_results": {"notes": ["The remaining notes are on the crystal's structure and ground state.", "The ground state's band edges weren't searched for again with spin–orbit coupling, so its gap with that may be too wide."]}, "run_times": {"this_property": ["HSE06 single point with band energies, 2 runs (70 atoms): 30 s (6 k-points, bands at 3 k-points) and 45 s (8 k-points, bands at 4 k-points) on 32 vCPUs (AMD EPYC).", "HSE06+SOC single point with band energies (70 atoms, 6 k-points, bands at 3 k-points): 2.7 min on 32 vCPUs (AMD EPYC).", "Together these used 2.1 vCPU-hours."]}}